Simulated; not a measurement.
{"formula": "Hg2MnTa2Se6", "space_group": "C2/m", "property": "Bader charges", "method": {"name": "r²SCAN+rVV10, with Bader's analysis of the density", "program": "our DFT code", "known_error": "In our tests on over 100 crystals, our DFT code's and VASP's mean charges of an element differed by 0.01 e in the median, and by about 0.3 e at most, in perchlorates, where our DFT code's match a calculation with all the electrons."}, "notes": ["A Bader charge is not an oxidation state: in a salt it's usually smaller, and in an alloy it also counts how the atoms share the space.", "Our own script averages the atoms' charges, and gives any maximum of the density on a bond between two like atoms of a non-metal or metalloid to those atoms.", "Electrons between the atoms, as in an electride, count as an atom's unless the density has a maximum there.", "The values leave out spin–orbit coupling.", "The remaining notes are on the crystal's structure and ground state.", "r²SCAN+rVV10 can give a metal moments that are too large, or that the real one lacks, and can choose the wrong order."], "caution": "The crystal's structure or ground state is in some doubt; see the notes after the results.", "values": {"mean_charges_e": {"Hg": 0.08, "Mn": 1.16, "Ta": 1.9, "Se": -0.85}, "mean_basin_volumes_Å3": {"Hg": 35.5, "Mn": 11.4, "Ta": 13.2, "Se": 28.5}}, "structure": {"cell": {"a": 6.255, "b": 10.833, "c": 8.805, "beta": 104.94}, "sites": [["Hg", "4g", 0, 0.1779, 0], ["Mn", "2c", 0, 0, 0.5], ["Ta", "4h", 0, 0.3334, 0.5], ["Se", "4i", 0.275, 0, 0.3175], ["Se", "8j", 0.2355, 0.1698, 0.6815]], "relaxed_in": "r²SCAN+rVV10", "starting_structure": "a calculated one from the Alexandria database"}, "ground_state": {"method": "r²SCAN+rVV10", "program": "our DFT code", "energy_above_hull_meV_per_atom": 106, "magnetic_order": "antiferromagnetic"}, "notes_on_the_results": {"notes": ["The basins leave out 3% of the cell, where the density is under 0.001 electrons per bohr³.", "The remaining notes are on the crystal's structure and ground state.", "The crystal's strongest bonds, judged by their lengths, formed layers before its relaxation, and now form a three-dimensional network.", "The ground state's bands, in r²SCAN+rVV10, touch or overlap only slightly, and that functional can close a real gap."]}, "run_times": {"this_property": ["Our DFT code, r²SCAN+rVV10 single point with Bader charges (22 atoms, 144 k-points, spin-polarised): 2.4 min on 16 vCPUs (Intel Xeon)."]}}